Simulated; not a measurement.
{"material": "amorphous SiO₂/largely crystalline HfO₂ with an oxide layer of 75% Ti and 25% Yb", "family": "dipole layers between amorphous silica and largely crystalline hafnia", "design": {"dopant": "Ti", "codopant": "Yb", "share": 25}, "added_cations_1e14_per_cm2": {"Ti": 5.44, "Yb": 1.81}, "method": "Learned potentials made this structure. NEP89 quenched the two films, and PET-MAD relaxed them, and then, with every mass set to 25 u, melted the middle of the stack at 5000 K, held it at 3200 K for 4.5 ps, cooled it to 1400 K in 9 ps and then to 100 K, and relaxed it. r²SCAN in VASP at 420 eV (PAW, Γ point, dipole correction) then relaxed it for up to 12 steps, towards 0.12 eV/Å. Atoms tagged 0 stayed where the potentials put them, and those tagged 2 moved as one body. A threshold shift is the vacuum step of a blank, which is the same stack with a layer of HfO₂, less this stack's. The learned potential is poor for open 4f shells, so it melted Lu in place of Yb, and only the DFT relaxation tells the two apart. There Yb is trivalent, with its 4f electrons held in the core, so their levels are left out of the gap. Our DFT code has no PAW file of Eu, Gd or Yb with 4f in the core, so VASP calculated these cells. The undoped ones are our DFT code's.", "check_against_measurements": "This method missed its check: for six elements, differences between mean shifts were 0.32 V off, where 0.25 was allowed and predicting no change gives 0.44. That supports a large change's direction, and not its size. The other quantities are unchecked. Measured with Ti alone, in other stacks: about +0.25 V for 1 nm of its oxide (Maeng et al., Applied Physics Letters 96, 082905, 2010). No measured shift was compared for Yb.", "limits": "There is no silicon channel, gate metal or fixed charge, and the layer was put at the interface by hand. The potentials have no explicit long-range electrostatics. PET-MAD's energies favour large dipoles more than r²SCAN's do, so it probably exaggerates differences between layers. The slab's free faces can set its gap. The melt's height is fixed by an assumed volume for each oxide, which the added thickness mostly repeats.", "note": "This is one small glass. Its step scatters from glass to glass by 0.6 to 1.2 V, depending on the layer, so only the mean of many is a prediction. A state's shares are of its weight inside VASP's PAW spheres, and another division would give other shares.", "zero_of_the_shifts": "The blank only adds HfO₂ to HfO₂, which should shift nothing, yet its vacuum step lies 0.26 ± 0.05 V from that of the stack with no layer, for an unknown cause. So the zero of these shifts is unsure by about that much, and those from the blank were mostly more negative than the measured ones. This layer's mean shift is negative from the blank and positive from the stack with no layer, so the calculation doesn't show which way it moves a threshold.", "threshold_shift_of_all_cells_V": {"mean": -0.087, "standard_error": 0.07, "cells": 126, "mean_from_the_stack_with_no_layer": 0.182}, "r2SCAN": {"vacuum_step_hafnia_less_silica_eV": -1.124, "slab_gap_eV": 3.195, "highest_filled_state_shares": {"O": 0.96, "Si": 0.0, "Hf": 0.04, "Ti": 0.0, "Yb": 0.0}, "lowest_empty_state_shares": {"O": 0.1, "Si": 0.0, "Hf": 0.05, "Ti": 0.84, "Yb": 0.01}, "threshold_shift_V": -0.047, "largest_force_left_eV_per_angstrom": 0.075, "dopants": {"Ti": {"effective_coordination_number": 4.41, "oxygen_bond_angstrom": 1.884, "share_of_its_oxygens_on_Si": 0.12, "share_of_its_oxygens_on_Hf": 0.81}, "Yb": {"effective_coordination_number": 5.86, "oxygen_bond_angstrom": 2.213, "share_of_its_oxygens_on_Si": 0.33, "share_of_its_oxygens_on_Hf": 0.58}}, "Si_O_Si_bridges": 45, "oxygens_on_one_Si": 6, "O_O_bonds": 0}, "structure_from_the_learned_potentials": {"cell_angstrom": [10.5, 10.5, 29.0], "elements": "O O O O O Si Si O O O O O O O Si O O Si O O O Si Si Si Si O O Si O O O Si O Si O O O O O O O Si O O O Si O Si O O Si Si O O Si O Si O O Si Si O O O Si O Si O O Si O Si Hf Hf Hf Hf Hf O O O O Hf O O Hf O Hf Hf Hf O O O O Hf O Hf O O O O O O O O O O O O O O O Hf Hf O Hf O Hf O O O Hf O Hf O O O O Hf O Hf O Hf Hf Hf O O O O O O O O O Hf Ti Ti Ti Ti O O O Yb O O O O O O O Ti Yb O Ti O O O O", "tags": "11101111001111100001111010001011000001101101100001000001001011000110000121212121212221212211122211122221221121121221221211112211111121221221221111111111111111111111111", "positions_angstrom": [[5.193, 8.586, 14.658], [2.3, 8.123, 10.733], [2.132, 4.759, 10.118], [6.349, 4.383, 5.801], [7.151, 8.947, 9.392], [4.45, 7.558, 13.694], [1.675, 3.826, 11.342], [5.044, 7.266, 12.173], [3.03, 7.819, 6.154], [0.044, 4.913, 8.532], [10.356, 0.219, 10.061], [8.031, 3.349, 12.18], [9.883, 1.539, 12.173], [7.57, 7.394, 11.505], [2.983, 1.286, 10.843], [4.617, 9.996, 6.322], [5.6, 1.878, 5.808], [1.66, 4.864, 8.588], [2.139, 3.711, 7.556], [1.7, 2.304, 10.868], [8.581, 9.781, 11.734], [6.498, 3.497, 11.615], [2.476, 9.066, 9.425], [7.954, 4.515, 6.066], [6.17, 6.62, 11.152], [3.749, 8.804, 8.503], [10.024, 2.492, 7.487], [2.183, 3.877, 5.935], [6.491, 2.872, 10.087], [4.959, 3.397, 7.881], [0.723, 9.592, 12.364], [9.423, 2.959, 11.515], [3.728, 3.622, 5.505], [8.817, 10.15, 6.202], [9.662, 0.844, 5.47], [1.021, 2.878, 5.34], [1.15, 9.013, 8.5], [5.48, 2.868, 12.636], [6.098, 6.689, 9.494], [2.187, 6.271, 7.993], [0.114, 4.069, 11.906], [1.674, 8.22, 12.226], [5.723, 0.973, 8.28], [9.566, 8.299, 9.863], [2.617, 0.07, 9.904], [6.803, 7.678, 8.353], [1.872, 5.429, 5.526], [10.202, 9.527, 8.984], [5.679, 7.827, 7.184], [4.082, 2.154, 10.046], [5.149, 3.364, 6.253], [10.038, 2.383, 5.859], [9.385, 9.998, 7.703], [8.171, 4.303, 7.681], [5.798, 0.552, 6.698], [6.231, 5.08, 11.504], [9.48, 3.697, 8.429], [8.848, 3.365, 5.32], [2.468, 4.172, 12.696], [4.233, 8.568, 6.988], [8.17, 8.62, 10.652], [9.295, 3.058, 9.902], [7.244, 10.468, 6.318], [8.555, 5.945, 5.549], [9.135, 7.288, 6.268], [0.939, 6.865, 12.635], [5.341, 2.348, 9.075], [8.223, 7.359, 7.627], [0.26, 7.228, 6.446], [1.817, 6.752, 6.482], [8.934, 8.699, 5.467], [10.046, 0.022, 11.646], [0.972, 1.383, 23.244], [6.122, 5.198, 19.154], [3.567, 3.134, 22.159], [9.791, 4.965, 19.458], [8.815, 6.633, 22.136], [3.614, 3.208, 20.014], [2.451, 4.882, 21.864], [10.217, 5.85, 17.458], [7.696, 4.884, 21.852], [8.196, 1.718, 16.392], [4.938, 3.138, 23.633], [7.38, 10.128, 23.669], [6.232, 1.382, 23.256], [8.959, 9.912, 20.093], [3.568, 6.635, 22.157], [10.48, 1.661, 19.424], [8.813, 10.133, 22.135], [2.124, 3.131, 23.68], [0.987, 6.258, 19.763], [9.633, 1.086, 15.272], [2.527, 5.58, 17.516], [6.232, 4.883, 23.253], [10.182, 3.133, 23.611], [0.977, 4.881, 23.246], [1.399, 8.257, 18.077], [9.088, 3.104, 20.062], [9.023, 8.502, 18.061], [4.977, 1.39, 21.674], [4.978, 8.384, 21.672], [7.381, 6.633, 23.667], [2.123, 6.634, 23.673], [3.676, 10.113, 20.022], [7.697, 8.383, 21.848], [10.224, 1.387, 21.654], [4.244, 3.508, 15.647], [8.809, 1.126, 18.232], [10.225, 8.387, 21.656], [6.235, 10.37, 19.209], [3.93, 1.032, 17.834], [6.234, 8.381, 23.251], [10.435, 8.269, 19.6], [7.38, 3.134, 23.669], [0.976, 8.384, 23.244], [3.756, 6.582, 19.987], [3.566, 10.136, 22.156], [4.936, 10.136, 23.628], [0.024, 8.04, 15.703], [2.122, 10.134, 23.677], [0.939, 5.251, 13.827], [7.502, 9.98, 16.597], [4.842, 1.46, 19.517], [5.985, 2.978, 18.743], [10.183, 6.634, 23.61], [4.936, 6.635, 23.632], [0.906, 10.249, 19.584], [2.464, 10.105, 18.169], [5.096, 5.056, 17.504], [2.468, 4.944, 19.444], [7.915, 4.992, 18.402], [8.673, 5.023, 16.294], [8.814, 3.134, 22.136], [0.743, 2.181, 15.903], [2.449, 1.386, 21.861], [10.225, 4.882, 21.658], [6.221, 7.218, 19.284], [2.452, 8.387, 21.863], [4.975, 4.888, 21.673], [9.652, 3.18, 16.807], [10.18, 10.139, 23.61], [7.696, 1.383, 21.858], [7.23, 3.619, 15.996], [8.665, 8.396, 16.124], [5.63, 3.21, 16.834], [4.75, 8.188, 19.585], [2.858, 10.329, 14.324], [1.043, 6.966, 16.798], [1.802, 3.907, 15.279], [6.13, 1.498, 16.44], [2.716, 9.766, 16.051], [3.77, 2.57, 13.692], [1.176, 1.303, 17.63], [3.31, 0.857, 12.338], [1.81, 1.312, 14.438], [9.044, 6.743, 20.098], [4.206, 8.727, 17.953], [4.208, 6.139, 14.511], [1.886, 6.368, 15.247], [3.348, 5.164, 15.88], [5.114, 10.015, 16.304], [7.746, 6.753, 15.935], [7.896, 10.037, 18.639], [9.695, 4.984, 14.596], [0.939, 3.571, 19.27], [4.366, 0.682, 14.65], [2.956, 8.446, 13.308]]}, "structure_after_r2SCAN": {"cell_angstrom": [10.5, 10.5, 29.0], "elements": "O O O O O Si Si O O O O O O O Si O O Si O O O Si Si Si Si O O Si O O O Si O Si O O O O O O O Si O O O Si O Si O O Si Si O O Si O Si O O Si Si O O O Si O Si O O Si O Si Hf Hf Hf Hf Hf O O O O Hf O O Hf O Hf Hf Hf O O O O Hf O Hf O O O O O O O O O O O O O O O Hf Hf O Hf O Hf O O O Hf O Hf O O O O Hf O Hf O Hf Hf Hf O O O O O O O O O Hf Ti Ti Ti Ti O O O Yb O O O O O O O Ti Yb O Ti O O O O", "tags": "11101111001111100001111010001011000001101101100001000001001011000110000121212121212221212211122211122221221121121221221211112211111121221221221111111111111111111111111", "positions_angstrom": [[5.154, 8.863, 14.54], [2.311, 8.212, 10.725], [2.153, 4.748, 10.098], [6.349, 4.383, 5.801], [7.147, 8.949, 9.39], [4.452, 7.786, 13.603], [1.68, 3.85, 11.333], [5.054, 7.454, 12.096], [3.03, 7.819, 6.154], [0.044, 4.913, 8.532], [10.337, 0.247, 10.034], [8.033, 3.522, 12.132], [9.806, 1.6, 12.141], [7.583, 7.387, 11.495], [3.008, 1.304, 10.813], [4.617, 9.996, 6.322], [5.6, 1.878, 5.808], [1.66, 4.864, 8.588], [2.139, 3.711, 7.556], [1.72, 2.31, 10.927], [8.566, 9.807, 11.716], [6.49, 3.575, 11.585], [2.48, 9.116, 9.404], [7.954, 4.515, 6.066], [6.146, 6.675, 11.143], [3.749, 8.804, 8.503], [10.024, 2.492, 7.487], [2.183, 3.877, 5.935], [6.503, 2.938, 10.06], [4.959, 3.397, 7.881], [0.709, 9.703, 12.34], [9.405, 3.036, 11.498], [3.728, 3.622, 5.505], [8.817, 10.15, 6.202], [9.662, 0.844, 5.47], [1.021, 2.878, 5.34], [1.15, 9.013, 8.5], [5.532, 2.855, 12.602], [6.106, 6.69, 9.484], [2.187, 6.271, 7.993], [0.125, 4.108, 11.875], [1.655, 8.336, 12.197], [5.723, 0.973, 8.28], [9.569, 8.312, 9.874], [2.61, 0.139, 9.826], [6.803, 7.678, 8.353], [1.872, 5.429, 5.526], [10.202, 9.527, 8.984], [5.679, 7.827, 7.184], [4.096, 2.196, 10.04], [5.149, 3.364, 6.253], [10.038, 2.383, 5.859], [9.385, 9.998, 7.703], [8.171, 4.303, 7.681], [5.798, 0.552, 6.698], [6.097, 5.139, 11.528], [9.48, 3.697, 8.429], [8.848, 3.365, 5.32], [2.483, 4.295, 12.646], [4.233, 8.568, 6.988], [8.166, 8.627, 10.65], [9.29, 3.064, 9.89], [7.244, 10.468, 6.318], [8.555, 5.945, 5.549], [9.135, 7.288, 6.268], [0.884, 6.994, 12.55], [5.358, 2.363, 9.071], [8.223, 7.359, 7.627], [0.26, 7.228, 6.446], [1.817, 6.752, 6.482], [8.934, 8.699, 5.467], [10.012, 0.091, 11.616], [0.926, 1.671, 22.96], [6.083, 5.486, 18.944], [3.52, 3.422, 21.876], [9.738, 5.248, 19.196], [8.769, 6.921, 21.852], [3.545, 3.473, 19.76], [2.404, 5.17, 21.58], [10.183, 6.089, 17.226], [7.649, 5.172, 21.568], [8.187, 1.999, 16.144], [4.891, 3.426, 23.349], [7.333, 10.416, 23.386], [6.185, 1.67, 22.972], [8.872, 10.159, 19.822], [3.521, 6.923, 21.873], [10.422, 1.951, 19.175], [8.767, 10.421, 21.851], [2.078, 3.419, 23.397], [0.923, 6.54, 19.517], [9.639, 1.276, 15.094], [2.482, 5.863, 17.35], [6.186, 5.171, 22.969], [10.136, 3.421, 23.327], [0.93, 5.169, 22.962], [1.345, 8.525, 17.876], [9.03, 3.386, 19.787], [9.01, 8.799, 17.75], [4.931, 1.678, 21.39], [4.931, 8.672, 21.389], [7.334, 6.922, 23.383], [2.076, 6.922, 23.389], [3.624, 10.405, 19.775], [7.65, 8.671, 21.565], [10.178, 1.675, 21.371], [4.245, 3.751, 15.471], [8.785, 1.388, 17.975], [10.178, 8.675, 21.372], [6.151, 10.644, 18.853], [3.85, 1.286, 17.606], [6.187, 8.669, 22.967], [10.363, 8.544, 19.333], [7.334, 3.422, 23.385], [0.93, 8.672, 22.96], [3.709, 6.853, 19.74], [3.519, 10.424, 21.872], [4.89, 10.424, 23.344], [0.023, 8.275, 15.452], [2.075, 10.422, 23.393], [0.943, 5.395, 13.726], [7.472, 10.253, 16.303], [4.79, 1.751, 19.246], [5.922, 3.322, 18.586], [10.137, 6.922, 23.327], [4.89, 6.923, 23.349], [0.822, 10.519, 19.35], [2.386, 10.373, 17.97], [5.05, 5.357, 17.285], [2.386, 5.211, 19.243], [7.855, 5.269, 18.145], [8.643, 5.302, 16.069], [8.767, 3.422, 21.852], [0.723, 2.396, 15.712], [2.402, 1.674, 21.577], [10.178, 5.17, 21.374], [6.184, 7.491, 19.031], [2.405, 8.675, 21.579], [4.928, 5.176, 21.39], [9.62, 3.426, 16.576], [10.134, 10.427, 23.326], [7.649, 1.671, 21.574], [7.22, 3.894, 15.728], [8.671, 8.7, 15.812], [5.651, 3.535, 16.64], [4.702, 8.459, 19.34], [2.861, 10.521, 14.203], [1.022, 7.219, 16.589], [1.766, 4.115, 15.2], [6.14, 1.792, 16.419], [2.574, 9.983, 15.899], [3.776, 2.72, 13.616], [1.141, 1.581, 17.448], [3.387, 0.859, 12.288], [1.823, 1.552, 14.253], [8.981, 7.026, 19.817], [4.129, 8.989, 17.719], [4.261, 6.365, 14.411], [1.903, 6.578, 15.064], [3.373, 5.418, 15.764], [5.149, 10.297, 16.219], [7.783, 7.046, 15.664], [7.852, 10.3, 18.34], [9.672, 5.173, 14.4], [0.879, 3.853, 19.032], [4.343, 0.929, 14.642], [2.935, 8.582, 13.249]]}, "run_times": ["melt and quench of 2 cells with the learned potential PET-MAD, 64 runs (167 atoms): 2,597 to 5,814 s each on 4 vCPUs (AMD EPYC, Intel Xeon).", "r²SCAN relaxation in VASP, 128 runs (167 atoms): 1,083 to 16,173 s each on 16 vCPUs (AMD EPYC, Intel Xeon).", "HSE06 single point in VASP, 4 runs (167 atoms): 1,856 to 2,210 s each on 16 vCPUs (AMD EPYC, Intel Xeon)."]}